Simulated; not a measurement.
{"formula": "V2CrCoIr2Al2", "space_group": "P-4m2", "property": "optical response and colour of a metal", "method": {"name": "r²SCAN", "program": "dft", "known_error": "In our tests on 21 metals, its reflectance near 633 nm missed the measured one by 4 percentage points in the median, but by 19 to 28 in copper, TiN and AuAl₂, and in an earlier test by 38 in VN."}, "notes": ["The spectrum is that of independent particles, without local fields or spin–orbit coupling. The free electrons' damping isn't calculated, but taken as 0.1 eV. The transitions between bands are smeared by 0.1 eV, and their lifetimes, which would smooth peaks and dips, are left out.", "A reflectance is a flat surface's at normal incidence, and the colour is that of its mirror reflection in daylight. They and ε are means over polarisations. The film is free-standing and has that mean ε, and the sunlight is AM1.5G. The sphere is far smaller than the wavelength, and a value for a range is a mean over photon energy.", "These are the figures of the magnetic order that is given, and can change much with that order. The plasma energy and colour can be far off if the moments are false.", "The lowest plasmon is taken as the first energy at which ε₁ rises through zero with an ε₂ under 2, or under 5 if that zero is sharp. The strongest peak of energy loss can lie far higher. Over 8 eV ε₁ often grazes zero, so the plasmon can be many eV wide, and another zero could have counted. Its energy hasn't been tested against measurement.", "The remaining notes are on the crystal's structure and ground state.", "r²SCAN puts the magnetic metals Cr, Fe and Co too low in energy beside many of their compounds, so one that has been made can seem unstable, most of all where that element is among its competing phases.", "r²SCAN can give a metal moments that are too large, or that the real one lacks, and can choose the wrong order."], "structure": {"cell": {"a": 4.191, "c": 5.963}, "sites": [["V", "2g", 0, 0.5, 0.2452], ["Cr", "1a", 0, 0, 0], ["Co", "1c", 0.5, 0.5, 0.5], ["Ir", "1b", 0.5, 0.5, 0], ["Ir", "1d", 0, 0, 0.5], ["Al", "2g", 0, 0.5, 0.7397]], "relaxed_in": "r²SCAN", "starting_structure": "a calculated one from the Open Quantum Materials Database"}, "values": {"unscreened_plasma_energy_of_free_electrons_eV": 2.29, "least_unscreened_plasma_energy_over_polarisations_eV": 2.12, "polarisation_of_plasmon_and_onset": "across c", "lowest_plasmon_eV": 20.22, "interband_onset_eV": null, "reflectance_percent": {"450 nm": 62, "550 nm": 53, "633 nm": 50, "650 nm": 49}, "permittivity_at_633_nm": {"ε1": 20, "ε2": 20}, "interband_ε2": {"0.5 eV": 54, "0.75 eV": 28, "1 eV": 19, "1.25 eV": 16, "1.5 eV": 14, "2 eV": 20, "3 eV": 27, "5 eV": 11}, "colour_CIELAB": {"L*": 78, "a*": 0, "b*": -7, "C*": 7}, "sunlight_absorbed_by_an_opaque_piece_percent": 48, "daylight_through_a_10_nm_film_percent": 16, "width_of_hyperbolic_range_eV": 0.0, "absorption_of_a_small_sphere_in_water_um2_per_um3": {"400 to 700 nm": 6.8, "700 to 1350 nm": 4.0}, "mean_interband_ε2_from_800_to_2500_nm": 24}, "ground_state": {"method": "r²SCAN", "program": "dft", "energy_above_hull_meV_per_atom": 13, "magnetic_order": "ferrimagnetic"}, "notes_on_the_results": {"notes": ["The free electrons' plasma energy is 2.29 eV (2.4 across c and 2.1 along c). The plasmon is given for light polarised across c, where the crystal conducts best. That polarisation's ε₁ first rises through zero at 0.20 eV, but with an ε₂ of 164 that is too damped to count as a plasmon. The lowest zero that is sharp, or has little loss, is the plasmon at 20.22 eV.", "Up to 8 eV, the mean ε₂ of the transitions between bands has a local peak of 37 at 2.7 eV. For light polarised across c, the ε₂ of the transitions between bands is already over 1 at 0.3 eV, the lowest energy that is looked at, so no onset is given. A clear window, in which it stays under 1 just above the plasmon, is looked for only where the plasmon lies under 5 eV.", "Between 0.5 and 5 eV, a small sphere of it in water absorbs with its most prominent peak at 1.36 eV, where its cross-section for each volume is 4.2 μm² per μm³ and ε is 13 + 15i for the polarisation that absorbs most. By 5 eV that cross-section has risen further, to 48. The sphere's plasmon needs ε₁ near −3.5 and a small ε₂.", "From 0.50 eV to 0.85 eV, ε₁ is negative for one polarisation and positive for another. But to count as hyperbolic it has to be larger in size than ε₂ in both, and no such range is 0.05 eV wide. Within that stretch it comes nearest at 0.75 eV, where ε is −7.4 + 29i across c and 8.0 + 31i along c."]}, "run_times": {"this_property": ["r²SCAN single point with independent-particle optics (8 atoms, 810 k-points, 405-point k-mesh for the optics, 116 bands, k·p interpolation between the k-points, spin-polarised): 2.3 min on 4 vCPUs (AMD EPYC)."]}}